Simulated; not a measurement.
{"fragment": "CH2CC", "formula": "C3H2", "face": "Ru(10-11)", "about": "Part of a network of reactions for the thermal atomic layer deposition of Ru on itself. The slab was cut from the crystal at rev-vdW-DF2's lattice (a = 2.711, c = 4.276 Å), and is 6.5 Å thick, with its lowest 50% of atoms held. In rev-vdW-DF2 its surface energy is 10% above that of the lowest face that was tried, (0001). In rev-vdW-DF2's tests of this slab with Cl, CO and an adatom, a finer k-mesh than the energies' moved an energy of adsorption by up to 0.02 eV (1.0%), a wider cell (where the site was the same) by 0.008 eV (0.4%), and more held layers by 0.09 eV (4.8%), where the percentages are of those energies' mean size.", "method": "Plane-wave PAW DFT. rev-vdW-DF2 made the structures and vibrations, from starts that learned potentials proposed, and r²SCAN+rVV10, optB88-vdW and RPBE are single points on those structures. optB88-vdW is close kin to rev-vdW-DF2, so their agreement shows little, and RPBE has no dispersion, so it binds large fragments too weakly. A star marks what is adsorbed. Each fragment is alone in its cell on a clean face, where a film that grows is crowded and rough. Energies are electronic, with no zero-point energy unless they say so. The slab is Ru56, with its lowest 28 atoms held, in a cell of 0.93 nm² by 22.5 Å, with a dipole correction. Its k-mesh is 2×2 shifted for structures and 3×3 for energies, which are extrapolated from a Gaussian smearing of 0.2 eV. Each energy had a search for lower electronic states. rev-vdW-DF2's also tested for a magnet, and the other methods have spin only where it found one. Free molecules and solids were relaxed in rev-vdW-DF2 too, in cells and meshes of their own, and each method has one cutoff for them and the slab. Atoms count as bonded within 1.22 times the sum of their covalent radii plus 0.1 Å, and hollows of different stacking aren't told apart. Wavenumbers are with the slab held still, so by the reduced mass the stretch of a bond to one of its atoms is too low, by up to about half where that atom is much the lighter.", "search": "The learned potential PET-MAD relaxed 112 starts, which were made by docking it at random sites. It then tried 64 changes to the lowest. Another learned potential relaxed 144 more starts. DFT relaxed 4 of the proposed structures.", "known_errors": ["Against 9 binding energies of H, O and small molecules on Ru, Rh and Ir, derived from measurements, the mean absolute error was 0.33 eV (29% of the mean size) in rev-vdW-DF2, 0.49 (43%) in r²SCAN+rVV10, 0.33 (29%) in optB88-vdW and 0.29 (25%) in RPBE. In rev-vdW-DF2, all of them were too strong. RPBE's error is mostly that of NH₃ and two alkanes, which it binds too weakly or not at all. In rev-vdW-DF2, 7 differences between them of over 0.2 eV (0.61 on average) were 25% off, and 100% had the right sign. So rev-vdW-DF2 missed our pass mark (0.2 eV and 25%, with differences under 50% off and 85% right in sign). Trends between faces are barely tested. No measured case had a halogen, a precursor or a large ligand, or was on Mo or a compound.", "A random 75 early fragments were searched again, about three times as hard and from another seed. In rev-vdW-DF2 that found a state over 0.1 eV lower (3% of a mean formation energy) in 6 of them, by at most 0.8 eV. The larger ones among them had had about 50 to 65 starts on PET-MAD, where later ones have 112."], "first_starts_that_became_something_else_on_PET-MAD": {"CCH2C*": 1}, "formation_energy_eV": {"reaction": "3 CH4(g) → CH2CC* + 5 H2(g)", "rev-vdW-DF2": 2.42, "r²SCAN+rVV10": 2.65, "optB88-vdW": 2.54, "RPBE": 3.5, "range": "1.08 eV, 39% of their mean size (0.23 eV without RPBE)", "signs": "agree"}, "in_rev-vdW-DF2": {"bonded": "C to 4 Ru; C to 2 Ru; C to 1 Ru", "bonds_to_the_slab_Å": {"C1–Ru(s)": [2.02, 2.06, 2.3, 2.36], "C2–Ru(s)": [2.06, 2.15], "C3–Ru(s)": [2.28]}, "own_bonds_Å": {"C1–C2": 1.39, "C2–C3": 1.41, "C3–H4": 1.1, "C3–H5": 1.09}, "bader_charge_e": -0.77, "bader_charges_e": {"C1": -0.49, "C2": -0.28, "C3": -0.1, "H4": 0.05, "H5": 0.05}, "work_function_eV": {"clean": 5.2, "with_it": 4.95}, "d_band_centre_of_the_bonded_atoms_when_clean_eV": -1.38, "largest_move_of_a_slab_atom_Å": 0.13, "wavenumbers_cm-1": "154 236 284 366 385 490 510 709 886 1003 1033 1386 1437 3000 3094", "poses_and_their_eV_above_it_on_the_structures_mesh": [["C to 4 Ru; C to 2 Ru; C to 1 Ru", 0.0], ["C to 4 Ru; C to 2 Ru; C to 1 Ru", 0.02], ["C to 4 Ru; C to 2 Ru; C to 1 Ru", 0.06], ["C to 4 Ru; C to 2 Ru; C to 1 Ru", 0.17]], "structure_Å": "C1 0.00 0.00 0.91; C2 0.05 -1.25 1.51; C3 1.12 -1.99 2.06; H4 1.90 -1.47 2.62; H5 0.95 -3.03 2.35; Ru(s) 1.29 1.14 -0.23; Ru(s) 1.33 -1.62 -0.18; Ru(s) -1.38 1.20 0.06; Ru(s) -1.41 -1.63 0.11"}, "run_times": ["a search for a fragment's poses with the learned potential PET-MAD (61 atoms): 368 s on 16 vCPUs (Intel Xeon).", "relaxations with a learned potential, and not DFT (61 atoms): 19 s on one shared H100.", "rev-vdW-DF2 relaxation of a slab, 5 runs (56 to 61 atoms): 27 to 109 s each on 16 vCPUs (AMD EPYC, Intel Xeon).", "rev-vdW-DF2 single point on a slab, with a search for lower electronic states, 3 runs (56 to 61 atoms): 19 to 369 s each on 16 vCPUs (AMD EPYC, Intel Xeon).", "r²SCAN+rVV10 single point on a slab, with a search for lower electronic states, 2 runs (56 to 61 atoms): 134 to 149 s each on 16 vCPUs (AMD EPYC).", "optB88-vdW single point on a slab, with a search for lower electronic states, 2 runs (56 to 61 atoms): 36 to 45 s each on 16 vCPUs (AMD EPYC).", "RPBE single point on a slab, with a search for lower electronic states, 2 runs (56 to 61 atoms): 25 to 65 s each on 16 vCPUs (AMD EPYC, Intel Xeon).", "rev-vdW-DF2 force constants of an adsorbate by finite differences in the DFT code (61 atoms): 565 s on 16 vCPUs (Intel Xeon)."]}